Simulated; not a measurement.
{"formula": "TiVAl2", "space_group": "I4/mmm", "property": "optical response and colour of a metal", "method": {"name": "r²SCAN", "program": "dft", "known_error": "In our tests on 21 metals, its reflectance near 633 nm missed the measured one by 4 percentage points in the median, but by 19 to 28 in copper, TiN and AuAl₂, and in an earlier test by 38 in VN."}, "notes": ["The spectrum is that of independent particles, without local fields or spin–orbit coupling. The free electrons' damping isn't calculated, but taken as 0.1 eV. The transitions between bands are smeared by 0.1 eV, and their lifetimes, which would smooth peaks and dips, are left out.", "A reflectance is a flat surface's at normal incidence, and the colour is that of its mirror reflection in daylight. They and ε are means over polarisations. The film is free-standing and has that mean ε, and the sunlight is AM1.5G. The sphere is far smaller than the wavelength, and a value for a range is a mean over photon energy.", "These are the figures of the magnetic order that is given, and can change much with that order. The plasma energy and colour can be far off if the moments are false.", "The lowest plasmon is taken as the first energy at which ε₁ rises through zero with an ε₂ under 2, or under 5 if that zero is sharp. The strongest peak of energy loss can lie far higher. Over 8 eV ε₁ often grazes zero, so the plasmon can be many eV wide, and another zero could have counted. Its energy hasn't been tested against measurement.", "The remaining notes are on the crystal's structure and ground state.", "r²SCAN can give a metal moments that are too large, or that the real one lacks, and can choose the wrong order."], "values": {"unscreened_plasma_energy_of_free_electrons_eV": 3.78, "polarisation_of_plasmon_and_onset": "none, as they are those of the mean ε", "lowest_plasmon_eV": 17.08, "interband_onset_eV": null, "reflectance_percent": {"450 nm": 54, "550 nm": 53, "633 nm": 52, "650 nm": 53}, "permittivity_at_633_nm": {"ε1": 3.7, "ε2": 22}, "interband_ε2": {"0.5 eV": 33, "0.75 eV": 39, "1 eV": 24, "1.25 eV": 21, "1.5 eV": 23, "2 eV": 21, "3 eV": 14, "5 eV": 7.8}, "colour_CIELAB": {"L*": 78, "a*": 0, "b*": -1, "C*": 1}, "sunlight_absorbed_by_an_opaque_piece_percent": 45, "daylight_through_a_10_nm_film_percent": 21, "width_of_hyperbolic_range_eV": 0.0, "absorption_of_a_small_sphere_in_water_um2_per_um3": {"400 to 700 nm": 14, "700 to 1350 nm": 5.1}, "mean_interband_ε2_from_800_to_2500_nm": 28}, "structure": {"cell": {"a": 3.912, "c": 7.998}, "sites": [["Ti", "2a", 0, 0, 0], ["V", "2b", 0, 0, 0.5], ["Al", "4d", 0, 0.5, 0.25]], "relaxed_in": "r²SCAN", "starting_structure": "a calculated one from the Alexandria database"}, "ground_state": {"method": "r²SCAN", "program": "dft", "energy_above_hull_meV_per_atom": 23, "magnetic_order": "ferrimagnetic"}, "notes_on_the_results": {"notes": ["The free electrons' plasma energy is 3.78 eV (3.7 across c and 3.9 along c). The mean ε₁ first rises through zero at 1.02 eV, but with an ε₂ of 25 that is too damped to count as a plasmon. The lowest zero that is sharp, or has little loss, is the plasmon at 17.08 eV.", "Up to 8 eV, the mean ε₂ of the transitions between bands has local peaks of 41 at 0.7 eV, 27 at 1.6 eV and 12 at 6.4 eV. It is already over 1 at 0.3 eV, the lowest energy that is looked at, so no onset is given. A clear window, in which it stays under 1 just above the plasmon, is looked for only where the plasmon lies under 5 eV.", "Between 0.5 and 5 eV, a small sphere of it in water absorbs with its most prominent peak at 4.72 eV, where its cross-section for each volume is 54 μm² per μm³ and ε is −0.59 + 8.0i for the polarisation that absorbs most. The sphere's plasmon needs ε₁ near −3.5 and a small ε₂.", "From 5.06 eV to 5.50 eV, ε₁ is negative for one polarisation and positive for another, and that is the widest of several such stretches. But to count as hyperbolic it has to be larger in size than ε₂ in both, and no such range is 0.05 eV wide. Within that stretch it comes nearest at 5.20 eV, where ε is 3.8 + 9.6i across c and −0.72 + 8.0i along c."]}, "run_times": {"this_property": ["r²SCAN single point with independent-particle optics (4 atoms, 3,456 k-points, 47 bands, k·p interpolation between the k-points, spin-polarised): 1.7 min on 4 vCPUs (AMD EPYC)."]}}